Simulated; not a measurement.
{"formula": "Na7H5O", "space_group": "Cmcm", "property": "electric field gradients and quadrupole couplings", "method": {"name": "r²SCAN", "program": "dft", "known_error": "In our tests on 74 crystals, 83 quadrupole couplings of various elements lay typically 10% from the measured ones, and within 25% four times in five, though small ones can be far off."}, "notes": ["The gradients are for atoms at rest. Vzz is the tensor's principal value of largest size. A coupling is the size of eQVzz/h, for the isotope's tabulated quadrupole moment Q (Stone, IAEA, INDC(NDS)-0833, 2021). A site's number counts its element's sites in the structure's order.", "Our tests had no ²H. Where water or a CH₃, NH₃ or NH₄ group turns, a measured coupling is an average, and can be far smaller.", "The remaining notes are on the crystal's structure and ground state.", "The gap in r²SCAN is typically 20 to 30% too narrow, by our tests."], "caution": "Some of these results are doubtful; see the notes after them.", "values": {"sites": {"Na1": {"Vzz_1e21_V_per_m2": 1.3, "asymmetry": 0.32, "Vzz_axis": "along c", "isotope": "23Na", "quadrupole_coupling_size_MHz": 3.26, "highest_NQR_line_MHz": 1.66}, "Na2": {"Vzz_1e21_V_per_m2": 0.54, "asymmetry": 0.15, "Vzz_axis": "towards a neighbouring H", "isotope": "23Na", "quadrupole_coupling_size_MHz": 1.36, "highest_NQR_line_MHz": 0.685}, "Na3": {"Vzz_1e21_V_per_m2": 1.76, "asymmetry": 0.14, "Vzz_axis": "at 28° to the line to its nearest atom, an H", "isotope": "23Na", "quadrupole_coupling_size_MHz": 4.43, "highest_NQR_line_MHz": 2.22}, "Na4": {"Vzz_1e21_V_per_m2": 0.069, "asymmetry": 0.94, "Vzz_axis": "at 81° to the line to its nearest atom, an H", "isotope": "23Na", "quadrupole_coupling_size_MHz": 0.174, "highest_NQR_line_MHz": 0.099}, "O": {"Vzz_1e21_V_per_m2": -3.48, "asymmetry": 0.59, "isotope": "17O", "quadrupole_coupling_size_MHz": 2.15, "highest_NQR_line_MHz": 0.61}, "H1": {"Vzz_1e21_V_per_m2": -0.036, "asymmetry": 0.02, "isotope": "2H", "quadrupole_coupling_size_MHz": 0.0025, "highest_NQR_line_MHz": 0.0019}, "H2": {"Vzz_1e21_V_per_m2": 0.034, "asymmetry": 0.22, "isotope": "2H", "quadrupole_coupling_size_MHz": 0.0023, "highest_NQR_line_MHz": 0.0019}, "H3": {"Vzz_1e21_V_per_m2": 0.042, "asymmetry": 0.24, "isotope": "2H", "quadrupole_coupling_size_MHz": 0.0029, "highest_NQR_line_MHz": 0.0023}}}, "structure": {"cell": {"a": 3.346, "b": 11.198, "c": 19.392}, "sites": [["Na", "4c", 0, 0.4311, 0.25], ["Na", "8f", 0, 0.0923, 0.6144], ["Na", "8f", 0, 0.198, 0.1828], ["Na", "8f", 0, 0.3654, 0.5367], ["O", "4c", 0, 0.7961, 0.25], ["H", "4a", 0, 0, 0], ["H", "8f", 0, 0.2746, 0.0737], ["H", "8f", 0, 0.4577, 0.6493]], "relaxed_in": "r²SCAN", "starting_structure": "a calculated one from the Alexandria database"}, "ground_state": {"method": "r²SCAN", "program": "dft", "energy_above_hull_meV_per_atom": 35, "magnetic_order": "none"}, "notes_on_the_results": {"notes": ["Where the asymmetry is near 1, Vzz's sign and axis say little."]}, "run_times": {"this_property": ["r²SCAN single point with electric field gradients (26 atoms, 160 k-points): 10 s on 16 vCPUs (Intel Xeon)."]}}